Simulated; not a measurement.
{"formula": "HfCo2SiC", "space_group": "Cmcm", "property": "orbital make-up of the electronic states", "method": {"name": "r²SCAN, with Löwdin's projections of the states", "program": "our DFT code", "known_error": "In our tests on 61 crystals, our DFT code and VASP agreed within 0.05 eV on a centre and 1 point on a share nine times in ten, but another choice of orbitals often changes a share by 10 to 60% of itself, and typically moves a centre by 0.1 eV, or by 0.3 for an early metal's d and 0.7 for a metal's p."}, "notes": ["Our DFT code projects the states on free atoms' orbitals, made orthogonal by Löwdin's method, and our own script averages over energy, so counts and shares are approximate.", "A shell's centre is the mean energy of the middle 80% of its filled states, over all its element's atoms, and its marks are the means around their 10% and 90% points. Its count includes its share of the bonds, so a formally empty shell has one too.", "Energies are from the Fermi level, and states are counted down to −12 eV, or −17 for Hf 5d, Si 3p and C 2p. A shell may have gaps between its marks, so its centre is a mean and needn't be a level. Weight in a distant band can pull a mark far out, and the centre too.", "Densities of states are of both spins, and are converged to about 5%, except beside narrow peaks and in dips. Those at the Fermi level are averaged over about 0.1 eV, so beside a steep edge they take in its tail.", "The rest of the states lies in shells that aren't named, such as most elements' outer s, or in no orbital, as between the atoms. Most metals' empty p shells aren't projected on, so their neighbours' counts and shares take in part of that weight.", "These states are calculated without spin–orbit coupling, which would split Hf 5d.", "The remaining notes are on the crystal's structure and ground state.", "r²SCAN puts the magnetic metals Cr, Fe and Co too low in energy beside many of their compounds, so one that has been made can seem unstable, most of all where that element is among its competing phases.", "r²SCAN can give a metal moments that are too large, or that the real one lacks, and can choose the wrong order."], "values": {"filled_shells": {"Hf 5d": {"electrons_per_atom": 3.0, "centre_eV": null, "lower_mark_eV": null, "upper_mark_eV": -0.6}, "Co 3d": {"electrons_per_atom": 7.8, "centre_eV": -2.72, "lower_mark_eV": -5.1, "upper_mark_eV": -0.9}, "Si 3p": {"electrons_per_atom": 3.0, "centre_eV": -4.53, "lower_mark_eV": -6.8, "upper_mark_eV": -2.0}, "C 2p": {"electrons_per_atom": 3.3, "centre_eV": -4.82, "lower_mark_eV": -6.5, "upper_mark_eV": -2.0}}, "states_at_the_fermi_level_per_eV_per_atom": 0.32, "mean_states_per_eV_per_atom_in_ranges_from_the_fermi_level": {"−1.5 to 0 eV": 0.67, "−0.3 to 0 eV": 0.35, "0 to 0.3 eV": 0.46, "0 to 1.5 eV": 0.5}, "shares_at_the_fermi_level_percent": {"Co 3d": 51, "Hf 5d": 33, "C 2p": 6, "Si 3p": 6, "the rest": 4}, "states_at_the_fermi_level_per_eV_per_atom_of_its_element": {"Hf 5d": 0.53, "Co 3d": 0.41, "Si 3p": 0.091, "C 2p": 0.092}}, "structure": {"cell": {"a": 3.444, "b": 10.527, "c": 6.526}, "sites": [["Hf", "4c", 0, 0.4615, 0.25], ["Co", "8f", 0, 0.165, 0.0569], ["Si", "4c", 0, 0.7358, 0.25], ["C", "4a", 0, 0, 0]], "relaxed_in": "r²SCAN", "starting_structure": "a guess, made by putting other elements into a structure that a learned potential had relaxed, and scaling its cell"}, "ground_state": {"method": "r²SCAN", "program": "our DFT code", "energy_above_hull_meV_per_atom": 127, "magnetic_order": "antiferromagnetic"}, "notes_on_the_results": {"notes": ["Part of Hf 5d lies far down, among the s bands, which pull its lower mark down to −9.7 eV, and can pull its centre too, which comes out at −3.70 eV, so neither is given as a value.", "Within 1.5 eV of the Fermi level the density of states, per eV and atom and averaged over about 0.1 eV, is highest (1.10) at −1.30 eV. Within 1.5 eV of the Fermi level it is lowest (0.31) at −0.05 eV."]}, "run_times": {"this_property": ["Our DFT code, r²SCAN single point with density of states (20 atoms, 240 k-points, 1,330-point k-mesh for the density of states, spin-polarised): 4.9 min on 16 vCPUs (Intel Xeon)."]}}